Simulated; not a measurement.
{"formula": "ZnSe", "space_group": "F-43m", "property": "the elastic constants, and the bulk, shear and Young's moduli", "method": {"name": "small strains, starting from the crystal as relaxed in r²SCAN+D3", "program": "our DFT code", "run_in": "r²SCAN+D3", "as_run": ["Our DFT code strained the relaxed crystal, in r²SCAN+D3."], "in_general": "The cell is strained slightly along each independent direction, its atoms are relaxed, and the elastic constants are read from the stresses, in the ground state's own method and magnetic order. The moduli are Hill's means for a dense polycrystal at 0 K. They say how a perfect crystal gives at first, and nothing of when it yields or breaks. Our DFT code, VASP or ABINIT gives the forces and stresses, and our own scripts fit the constants to them. Outside our DFT code they also relax the atoms, and they correct VASP's stress for its cutoff."}, "notes": ["Our DFT code strained the relaxed crystal, in r²SCAN+D3."], "values": {"bulk_modulus_in_GPa": 68, "shear_modulus_in_GPa": 30, "Young's_modulus_in_GPa": 79}, "structure": {"cell": {"a": 5.635}, "sites": [["Zn", "4a", 0, 0, 0], ["Se", "4c", 0.25, 0.25, 0.25]], "relaxed_in": "r²SCAN+D3", "starting_structure": "a measured one from the Crystallography Open Database"}, "notes_on_the_results": {"notes": ["Elastic constants in GPa (atoms relaxed under strains of about 1%): C₁₁ = 92.5, C₁₂ = 55.6, C₄₄ = 42.0.", "A polycrystal, by Hill's mean: bulk modulus 67.9 GPa, shear modulus 30.2 GPa, Young's modulus 78.9 GPa, Poisson's ratio 0.31."]}, "run_times": {"this_calculation": ["Our DFT code, r²SCAN+D3 relaxation in a fixed cell for the elastic constants, 2 runs (2 atoms, 432 k-points, 3 steps): 10 s each on 4 vCPUs (Intel Xeon)."]}}